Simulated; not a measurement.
{"material": "amorphous Si₈₉B₁₁ oxynitride with 87% N", "family": "silicate glasses and oxynitrides", "design": {"base": "Si", "second": "B", "second_percent": 11, "third": null, "third_percent": 0, "fourth": null, "fourth_percent": 0, "nitrogen": 87}, "nominal_atomic_percent": {"B": 4.67, "N": 50.06, "O": 7.48, "Si": 37.79}, "method": "One cell of this glass, which learned potentials quenched from the melt and DFT then relaxed. One cell's values scatter about the glass's. Springs kept the hot anions from pairing. So fast a quench leaves more disorder than a real glass has, and the composition may really crystallise or unmix. VASP then calculated the cells in r²SCAN+rVV10 at one k-point, without spin. A cell counts as relaxed if no force is over 0.15 eV/Å. A learned potential proposes how the ions follow a strain or a field, and directions in which it slides are pinned. That can leave one cell's modulus a fifth too high. The moduli are Voigt's averages, an upper bound. Neighbours are counted within 1.32 times the cation's usual distance to its three nearest anions, and their means are over the cations. The mean bond length averages each kind of bond's median. The formation energy is from the elements' crystals and molecules, whose runs had their own cutoff and k-meshes, with no correction. The electrons' responses are plain r²SCAN's. The spectrum is of independent electrons on a finer mesh, with the empty bands raised by HSE06's shift. Tauc's line is fitted where α is 30,000 to 200,000 per cm, and no gap is given where it ends well below the cells' lowest transitions. The index is at 633 nm, from ε∞ in a finite field, with that spectrum's dispersion.", "check_against_measurements": {"summary": "Against measurements on dense films and bulk glasses of oxides and oxynitrides, this method's mean error, and its root-mean-square error in a change, were: density 1% low and 5% (45 cases); Young's modulus 18% low and 21% (29 cases); index 1% high and 3% (34 cases); dielectric constant κ 3% low and 37% (76 cases); Tauc gap 13% low and 23% (31 cases, and 1 with no value). Over amorphous materials of all sorts, they were 1% high and 2% for 50 bond lengths, and 1% high and 13% for 53 coordination numbers. No formation energy or thermal conductivity was compared.", "properties": {"density": {"bar": "met", "least_change_taken_as_resolved": "12%"}, "Young's modulus": {"bar": "missed, with an error in a change of 21% (23% among films), against a bar of 11% and 64% for predicting no change", "least_change_taken_as_resolved": "26%"}, "refractive index": {"bar": "missed, with an error in a change of 4.1% among films, against a bar of 3.5% and 19% for predicting no change", "least_change_taken_as_resolved": "7%"}, "dielectric constant κ": {"bar": "missed, with an error in a change of 37% (45% among films), against a bar of 15% and 90% for predicting no change", "least_change_taken_as_resolved": "57%"}, "Tauc gap": {"bar": "missed, with an error in a change of 23%, against a bar of 9% and 39% for predicting no change", "least_change_taken_as_resolved": "26%"}, "mean bond length": {"bar": "missed, with an error in a change of 2.7% among films, against a bar of 2% and 22% for predicting no change", "least_change_taken_as_resolved": "4%"}, "mean coordination number": {"bar": "missed, with an error in a change of 13% (15% among films), against a bar of 10% and 69% for predicting no change", "least_change_taken_as_resolved": "17%"}}}, "atoms_in_the_cell": {"B": 5, "N": 49, "O": 8, "Si": 37}, "density_g_per_cm3": 3.035, "youngs_modulus_gpa": 234.602, "mean_coordination": 3.952, "mean_bond_length_angstrom": 1.704, "formation_energy_ev_per_atom": -1.282, "bulk_modulus_gpa": 127.812, "shear_modulus_gpa": 98.236, "failures": [], "structure_from_the_learned_potential": {"cubic_cell_side_angstrom": 10.166, "positions_angstrom": {"B": [[8.382, 6.696, 4.137], [6.481, 6.312, 4.365], [5.731, 9.667, 3.089], [6.884, 3.141, 7.13], [2.577, 6.755, 7.407]], "N": [[9.875, 1.821, 2.372], [5.479, 0.173, 4.35], [1.593, 7.75, 7.424], [1.26, 4.889, 2.434], [2.441, 9.8, 0.954], [7.778, 6.033, 5.281], [6.069, 4.954, 3.691], [8.121, 1.089, 3.952], [2.569, 3.934, 10.0], [3.012, 8.673, 5.141], [5.06, 1.284, 0.622], [7.465, 5.348, 9.242], [10.071, 5.686, 6.616], [4.482, 9.19, 2.488], [2.308, 5.432, 7.9], [8.186, 3.767, 7.185], [6.915, 9.528, 2.28], [5.57, 6.803, 1.511], [3.891, 6.874, 6.922], [6.544, 0.416, 8.544], [2.034, 7.701, 2.767], [9.575, 9.325, 3.288], [8.824, 2.765, 9.934], [9.105, 7.881, 8.502], [2.527, 0.468, 3.545], [9.098, 0.056, 0.5], [2.648, 2.398, 1.927], [6.479, 2.551, 5.79], [10.161, 8.663, 5.845], [3.636, 5.117, 2.209], [1.896, 0.311, 6.987], [9.456, 3.877, 4.475], [3.737, 1.652, 8.46], [4.624, 9.507, 7.061], [5.764, 3.976, 1.004], [6.116, 3.137, 8.471], [4.989, 2.518, 3.379], [7.822, 7.738, 0.461], [7.31, 7.172, 3.398], [1.249, 2.949, 7.549], [9.731, 6.53, 3.584], [2.859, 6.95, 0.143], [0.289, 7.893, 1.011], [4.817, 8.801, 9.898], [9.466, 0.888, 8.005], [7.771, 10.0, 6.045], [4.748, 5.709, 9.336], [5.243, 7.008, 4.927], [0.016, 1.253, 5.328]], "O": [[8.822, 4.416, 1.935], [7.334, 2.083, 1.83], [2.712, 5.794, 4.709], [10.091, 4.822, 9.017], [6.48, 7.767, 8.156], [4.6, 4.312, 5.757], [3.772, 1.667, 5.677], [1.156, 1.59, 9.792]], "Si": [[8.635, 4.141, 8.877], [2.266, 2.536, 9.004], [4.122, 5.846, 5.578], [7.974, 0.244, 7.636], [4.591, 7.126, 0.159], [5.378, 1.688, 9.093], [4.034, 1.24, 4.132], [8.484, 0.262, 2.341], [8.794, 4.811, 5.855], [0.623, 1.456, 6.894], [3.056, 5.435, 9.392], [6.913, 7.814, 1.897], [5.97, 4.547, 9.535], [5.33, 5.219, 2.165], [1.845, 1.035, 2.046], [3.541, 0.74, 7.009], [5.694, 2.437, 1.756], [5.592, 9.108, 8.419], [4.222, 9.916, 0.915], [9.242, 8.56, 0.028], [1.953, 8.122, 0.946], [9.482, 2.195, 4.109], [0.85, 4.667, 7.67], [1.667, 8.967, 6.223], [10.096, 7.407, 7.1], [6.833, 0.975, 5.08], [4.448, 8.181, 5.949], [8.734, 2.883, 1.459], [7.65, 7.043, 9.079], [2.451, 5.924, 3.123], [9.271, 9.89, 4.971], [3.034, 8.997, 3.483], [9.884, 4.898, 3.099], [5.581, 3.604, 4.635], [0.167, 7.888, 2.758], [2.488, 3.956, 1.577], [9.704, 1.306, 9.659]]}}, "structure_relaxed_by_dft": {"cubic_cell_side_angstrom": 10.143, "positions_angstrom": {"B": [[8.362, 6.694, 4.13], [6.466, 6.305, 4.361], [5.685, 9.645, 3.093], [6.915, 3.1, 7.126], [2.56, 6.753, 7.401]], "N": [[9.949, 1.848, 2.375], [5.449, 0.176, 4.349], [1.565, 7.745, 7.432], [1.26, 4.858, 2.444], [2.39, 9.799, 0.977], [7.76, 6.043, 5.285], [6.075, 4.94, 3.693], [8.107, 1.087, 3.935], [2.545, 3.916, 9.985], [2.981, 8.644, 5.12], [5.077, 1.267, 0.621], [7.448, 5.359, 9.213], [10.043, 5.698, 6.6], [4.436, 9.175, 2.49], [2.311, 5.42, 7.871], [8.203, 3.758, 7.175], [6.853, 9.515, 2.255], [5.548, 6.785, 1.506], [3.867, 6.884, 6.908], [6.571, 0.327, 8.521], [2.002, 7.67, 2.744], [9.516, 9.299, 3.246], [8.853, 2.786, 9.897], [8.939, 8.085, 8.38], [2.465, 0.477, 3.562], [9.049, 0.1, 0.51], [2.706, 2.388, 1.957], [6.5, 2.526, 5.788], [0.01, 8.655, 5.798], [3.63, 5.107, 2.209], [1.9, 0.321, 6.973], [9.428, 3.87, 4.469], [3.756, 1.649, 8.447], [4.597, 9.503, 7.025], [5.79, 3.96, 1.014], [6.158, 3.098, 8.473], [5.018, 2.51, 3.367], [7.779, 7.744, 0.438], [7.297, 7.17, 3.383], [1.234, 2.946, 7.541], [9.702, 6.516, 3.57], [2.831, 6.933, 0.126], [0.26, 7.874, 0.963], [4.757, 8.781, 9.875], [9.451, 0.842, 7.976], [7.768, 9.915, 6.014], [4.727, 5.668, 9.33], [5.237, 6.99, 4.925], [0.01, 1.246, 5.322]], "O": [[8.794, 4.407, 1.934], [7.386, 2.04, 1.799], [2.714, 5.76, 4.712], [10.073, 4.885, 9.001], [6.368, 7.7, 8.13], [4.633, 4.303, 5.771], [3.747, 1.7, 5.651], [1.163, 1.574, 9.772]], "Si": [[8.63, 4.162, 8.859], [2.275, 2.522, 8.984], [4.123, 5.828, 5.595], [8.047, 10.077, 7.667], [4.561, 7.102, 0.157], [5.428, 1.636, 9.067], [4.001, 1.259, 4.104], [8.398, 0.272, 2.323], [8.768, 4.802, 5.848], [0.603, 1.44, 6.893], [3.038, 5.411, 9.373], [6.872, 7.805, 1.891], [5.968, 4.517, 9.517], [5.327, 5.198, 2.169], [1.77, 1.097, 2.088], [3.538, 0.766, 6.982], [5.719, 2.414, 1.749], [5.529, 9.081, 8.396], [4.178, 9.909, 0.917], [9.18, 8.597, 0.036], [1.927, 8.115, 0.921], [9.476, 2.187, 4.11], [0.851, 4.666, 7.653], [1.671, 8.958, 6.214], [10.061, 7.419, 7.032], [6.83, 0.938, 5.1], [4.432, 8.178, 5.913], [8.783, 2.877, 1.439], [7.572, 7.054, 9.042], [2.442, 5.903, 3.128], [9.232, 9.868, 4.937], [2.98, 8.989, 3.469], [9.86, 4.886, 3.098], [5.602, 3.58, 4.641], [0.14, 7.866, 2.723], [2.495, 3.936, 1.586], [9.683, 1.307, 9.598]]}}, "run_times": ["melt and quench on the learned potential PET-MAD-S 1.6 (with VASP's single points, to correct its pressure), 6 runs (97 to 101 atoms): 4,628 to 10,215 s each on 4 vCPUs (AMD EPYC, Intel Xeon).", "r²SCAN+rVV10 relaxation in VASP, 6 runs (97 to 101 atoms): 220 to 420 s each on 16 vCPUs (AMD EPYC, Intel Xeon).", "r²SCAN response to a field in VASP, 4 runs (97 to 101 atoms): 523 to 797 s each on 16 vCPUs (AMD EPYC, Intel Xeon).", "r²SCAN+rVV10 force constants in VASP, 4 runs (97 to 101 atoms): 372 to 592 s each on 16 vCPUs (AMD EPYC, Intel Xeon).", "r²SCAN+rVV10 elastic constants in VASP, 6 runs (97 to 101 atoms): 273 to 778 s each on 16 vCPUs (AMD EPYC, Intel Xeon).", "HSE06 levels in VASP, 4 runs (97 to 101 atoms): 113 to 167 s each on 16 vCPUs (AMD EPYC, Intel Xeon).", "r²SCAN optical spectrum in VASP, 4 runs (97 to 101 atoms): 277 to 470 s each on 16 vCPUs (AMD EPYC, Intel Xeon)."]}